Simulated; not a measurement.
{"series": "The ions of Ru(CO)ₙ(PMe3), in the gas", "what_changes": "the number of CO ligands, n", "about": "These values are gathered from the members' own records, and the series may have further members that aren't given here. A pair of members is compared in the methods that have both. The methods disagree on it if two put it in opposite orders, each by more than any stated margin, and it's otherwise too close to tell if one is within that margin. Signs are counted likewise. A percentage is null where the mean size is within the margin. Agreement between methods doesn't show that they're right.", "quantities": [{"quantity": "the vertical ionisation energy, in eV", "methods_and_checks": ["Single points in PySCF, in a triple-zeta basis with diffuse functions (quadruple zeta for CCSD(T)), on ωB97X-D3(BJ) structures, with a shared spin–orbit shift and, unless the value is vertical, zero-point energy. A member may never have been made. The check that follows covers only the members that are marked as within it. On 24 measured vertical ionisation energies of transition metals' compounds (d⁰ and d¹⁰ halides and oxides, metallocenes and two carbonyls), ωB97M-V is off by a mean of 0.22 eV (2.3%), which passes the limit of 5% that was set beforehand, as do its trends."], "members": [{"member": "Ru(PMe3)", "note": "In the reference determinant of B2GP-PLYP-D3(BJ), Ru(PMe3) is a mixture of spins (⟨S²⟩ is 2.30, against 2.00 for a pure triplet), which makes B2GP-PLYP-D3(BJ) less sure.", "ωB97M-V": 5.86, "PBE0-D3(BJ)": 5.63, "r²SCAN-D4": 5.64, "B2GP-PLYP-D3(BJ)": 5.77, "CCSD(T)": 5.92}, {"member": "Ru(CO)(PMe3)", "note": "ωB97M-V is 0.35 eV from CCSD(T) for this value, so the main value is unsure. The triplet of Ru(CO)(PMe3) lies too close to its singlet to be sure of its spin.", "ωB97M-V": 5.93, "PBE0-D3(BJ)": 5.96, "r²SCAN-D4": 6.04, "B2GP-PLYP-D3(BJ)": 6.36, "CCSD(T)": 6.29}, {"member": "Ru(CO)2(PMe3)", "ωB97M-V": 6.33, "PBE0-D3(BJ)": 6.39, "r²SCAN-D4": 6.47, "B2GP-PLYP-D3(BJ)": 6.79}, {"member": "Ru(CO)3(PMe3)", "ωB97M-V": 7.26, "PBE0-D3(BJ)": 7.38, "r²SCAN-D4": 7.46, "B2GP-PLYP-D3(BJ)": 7.73}, {"member": "Ru(CO)4(PMe3)", "ωB97M-V": 7.58, "PBE0-D3(BJ)": 7.67, "r²SCAN-D4": 7.73, "B2GP-PLYP-D3(BJ)": 7.94}], "agreement": {"margin": 0.05, "all methods": {"on_each_member's_sign": {"agree": 5, "disagree": 0}, "on_each_pair's_order": {"agree": 10, "disagree": 0}}, "PBE0-D3(BJ) against ωB97M-V": {"on_each_member's_sign": {"agree": 5, "disagree": 0}, "on_each_pair's_order": {"agree": 10, "disagree": 0}, "mean_difference": 0.014, "mean_absolute_difference_as_percent_of_the_mean_size": 1.6, "mean_absolute_difference_in_changes_between_members_as_percent_of_their_mean_size": 15.9}, "r²SCAN-D4 against ωB97M-V": {"on_each_member's_sign": {"agree": 5, "disagree": 0}, "on_each_pair's_order": {"agree": 10, "disagree": 0}, "mean_difference": 0.076, "mean_absolute_difference_as_percent_of_the_mean_size": 2.5, "mean_absolute_difference_in_changes_between_members_as_percent_of_their_mean_size": 18.4}, "B2GP-PLYP-D3(BJ) against ωB97M-V": {"on_each_member's_sign": {"agree": 5, "disagree": 0}, "on_each_pair's_order": {"agree": 10, "disagree": 0}, "mean_difference": 0.326, "mean_absolute_difference_as_percent_of_the_mean_size": 5.5, "mean_absolute_difference_in_changes_between_members_as_percent_of_their_mean_size": 25.6}, "CCSD(T) against ωB97M-V": {"on_each_member's_sign": {"agree": 2, "disagree": 0}, "on_each_pair's_order": {"agree": 1, "disagree": 0}, "mean_difference": 0.21, "mean_absolute_difference_as_percent_of_the_mean_size": 3.6, "mean_absolute_difference_in_changes_between_members_as_percent_of_their_mean_size": 428.6}}}, {"quantity": "the adiabatic ionisation energy, in eV", "methods_and_checks": ["Single points in PySCF, in a triple-zeta basis with diffuse functions (quadruple zeta for CCSD(T)), on ωB97X-D3(BJ) structures, with a shared spin–orbit shift and, unless the value is vertical, zero-point energy. A member may never have been made. Each ion has the lowest form that any start reached. Other isomers weren't searched for, and may lie lower. The check that follows covers only the members that are marked as within it. On 23 measured adiabatic ionisation energies of transition metals' compounds (small oxides, carbonyls, Cp compounds and three monofluorides), ωB97M-V is off by a mean of 0.22 eV (2.9%), which passes the limit of 5% that was set beforehand, as do its trends."], "members": [{"member": "Ru(PMe3)", "note": "In the reference determinant of B2GP-PLYP-D3(BJ), Ru(PMe3) is a mixture of spins (⟨S²⟩ is 2.30, against 2.00 for a pure triplet), which makes B2GP-PLYP-D3(BJ) less sure.", "ωB97M-V": 5.64, "PBE0-D3(BJ)": 5.45, "r²SCAN-D4": 5.49, "B2GP-PLYP-D3(BJ)": 5.59, "CCSD(T)": 5.75}, {"member": "Ru(CO)(PMe3)", "note": "ωB97M-V is 0.43 eV from CCSD(T) for this value, so the main value is unsure. The triplet of Ru(CO)(PMe3) lies too close to its singlet to be sure of its spin.", "ωB97M-V": 5.69, "PBE0-D3(BJ)": 5.78, "r²SCAN-D4": 5.89, "B2GP-PLYP-D3(BJ)": 6.22, "CCSD(T)": 6.12}, {"member": "Ru(CO)2(PMe3)", "ωB97M-V": 6.08, "PBE0-D3(BJ)": 6.22, "r²SCAN-D4": 6.35, "B2GP-PLYP-D3(BJ)": 6.67}, {"member": "Ru(CO)3(PMe3)", "ωB97M-V": 6.25, "PBE0-D3(BJ)": 6.5, "r²SCAN-D4": 6.71, "B2GP-PLYP-D3(BJ)": 6.91}, {"member": "Ru(CO)4(PMe3)", "ωB97M-V": 6.57, "PBE0-D3(BJ)": 6.71, "r²SCAN-D4": 6.84, "B2GP-PLYP-D3(BJ)": 7.0}], "agreement": {"margin": 0.05, "all methods": {"on_each_member's_sign": {"agree": 5, "disagree": 0}, "on_each_pair's_order": {"agree": 9, "disagree": 0, "too_close_to_tell": 1}}, "PBE0-D3(BJ) against ωB97M-V": {"on_each_member's_sign": {"agree": 5, "disagree": 0}, "on_each_pair's_order": {"agree": 9, "disagree": 0, "too_close_to_tell": 1}, "mean_difference": 0.086, "mean_absolute_difference_as_percent_of_the_mean_size": 2.7, "mean_absolute_difference_in_changes_between_members_as_percent_of_their_mean_size": 38.4}, "r²SCAN-D4 against ωB97M-V": {"on_each_member's_sign": {"agree": 5, "disagree": 0}, "on_each_pair's_order": {"agree": 9, "disagree": 0, "too_close_to_tell": 1}, "mean_difference": 0.21, "mean_absolute_difference_as_percent_of_the_mean_size": 4.5, "mean_absolute_difference_in_changes_between_members_as_percent_of_their_mean_size": 53.3}, "B2GP-PLYP-D3(BJ) against ωB97M-V": {"on_each_member's_sign": {"agree": 5, "disagree": 0}, "on_each_pair's_order": {"agree": 9, "disagree": 0, "too_close_to_tell": 1}, "mean_difference": 0.432, "mean_absolute_difference_as_percent_of_the_mean_size": 7.5, "mean_absolute_difference_in_changes_between_members_as_percent_of_their_mean_size": 65.3}, "CCSD(T) against ωB97M-V": {"on_each_member's_sign": {"agree": 2, "disagree": 0}, "on_each_pair's_order": {"agree": 0, "disagree": 0, "too_close_to_tell": 1}, "mean_difference": 0.27, "mean_absolute_difference_as_percent_of_the_mean_size": 4.8, "mean_absolute_difference_in_changes_between_members_as_percent_of_their_mean_size": 640.0}}}, {"quantity": "the adiabatic electron affinity, in eV", "methods_and_checks": ["Single points in PySCF, in a triple-zeta basis with diffuse functions (quadruple zeta for CCSD(T)), on ωB97X-D3(BJ) structures, with a shared spin–orbit shift and, unless the value is vertical, zero-point energy. A member may never have been made. Each ion has the lowest form that any start reached. Other isomers weren't searched for, and may lie lower. The check that follows covers only the members that are marked as within it. On 36 measured adiabatic electron affinities of transition metals' compounds (mostly oxides and carbonyls, with only two halides), ωB97M-V is off by a mean of 0.20 eV (9.8%), which passes the limit of 12% that was set beforehand, as do its trends."], "members": [{"member": "Ru(PMe3)", "note": "ωB97M-V is 0.35 eV from CCSD(T) for this value, so the main value is unsure. In r²SCAN-D4 and B2GP-PLYP-D3(BJ) the adiabatic affinity is above the vertical detachment energy, by up to 0.20 eV in electronic energy, which a method's own lowest structures and states couldn't give. These are single points on ωB97X-D3(BJ)'s, so at least one of the two values is poor there. Its own record has more doubts.", "ωB97M-V": 0.24, "PBE0-D3(BJ)": 0.5, "r²SCAN-D4": 0.78, "B2GP-PLYP-D3(BJ)": 0.48, "CCSD(T)": 0.59}, {"member": "Ru(CO)(PMe3)", "note": "The triplet of Ru(CO)(PMe3) lies too close to its singlet to be sure of its spin. In the reference determinant of CCSD(T), Ru(CO)(PMe3)⁻ is a mixture of spins (⟨S²⟩ is 1.18, against 0.75 for a pure doublet), which makes CCSD(T) less sure.", "ωB97M-V": 0.43, "PBE0-D3(BJ)": 0.53, "r²SCAN-D4": 0.67, "B2GP-PLYP-D3(BJ)": 0.78, "CCSD(T)": 0.56}, {"member": "Ru(CO)2(PMe3)", "ωB97M-V": 0.89, "PBE0-D3(BJ)": 1.07, "r²SCAN-D4": 1.27, "B2GP-PLYP-D3(BJ)": 1.22}, {"member": "Ru(CO)3(PMe3)", "ωB97M-V": 1.12, "PBE0-D3(BJ)": 1.23, "r²SCAN-D4": 1.4, "B2GP-PLYP-D3(BJ)": 1.34}, {"member": "Ru(CO)4(PMe3)", "note": "Ru(CO)4(PMe3)⁻ has 1 stretched or broken Ru–P bond (4.69 Å). Without the long bond, its pieces are C4O4Ru (Hirshfeld charge -0.91) and C3H9P (Hirshfeld charge -0.09). So this value isn't comparable with an intact ion's.", "ωB97M-V": 0.12, "PBE0-D3(BJ)": 0.21, "r²SCAN-D4": 0.4, "B2GP-PLYP-D3(BJ)": 0.09}], "agreement": {"margin": 0.05, "all methods": {"on_each_member's_sign": {"agree": 5, "disagree": 0}, "on_each_pair's_order": {"agree": 9, "disagree": 1}}, "PBE0-D3(BJ) against ωB97M-V": {"on_each_member's_sign": {"agree": 5, "disagree": 0}, "on_each_pair's_order": {"agree": 9, "disagree": 0, "too_close_to_tell": 1}, "mean_difference": 0.148, "mean_absolute_difference_as_percent_of_the_mean_size": 26.4, "mean_absolute_difference_in_changes_between_members_as_percent_of_their_mean_size": 15.8}, "r²SCAN-D4 against ωB97M-V": {"on_each_member's_sign": {"agree": 5, "disagree": 0}, "on_each_pair's_order": {"agree": 9, "disagree": 1}, "mean_difference": 0.344, "mean_absolute_difference_as_percent_of_the_mean_size": 61.4, "mean_absolute_difference_in_changes_between_members_as_percent_of_their_mean_size": 26.4}, "B2GP-PLYP-D3(BJ) against ωB97M-V": {"on_each_member's_sign": {"agree": 5, "disagree": 0}, "on_each_pair's_order": {"agree": 10, "disagree": 0}, "mean_difference": 0.222, "mean_absolute_difference_as_percent_of_the_mean_size": 41.8, "mean_absolute_difference_in_changes_between_members_as_percent_of_their_mean_size": 32.8}, "CCSD(T) against ωB97M-V": {"on_each_member's_sign": {"agree": 2, "disagree": 0}, "on_each_pair's_order": {"agree": 0, "disagree": 0, "too_close_to_tell": 1}, "mean_difference": 0.24, "mean_absolute_difference_as_percent_of_the_mean_size": 71.6, "mean_absolute_difference_in_changes_between_members_as_percent_of_their_mean_size": 115.8}}}, {"quantity": "the peak of the total cross section for ionisation by electrons, in Å²", "methods_and_checks": ["The binary-encounter-Bethe (BEB) model, on PySCF's Hartree–Fock orbitals with its threshold moved to DFT's ionisation energy, or on G₀W₀'s levels from ωB97X-D3(BJ). Both have core potentials beyond Ne. On 1 measured peak cross section of a transition metal's compound, BEB on Hartree–Fock's levels is off by 0.30 Å² (2.0%), but that is too few to judge."], "members": [{"member": "Ru(PMe3)", "note": "Hartree–Fock's electronic state is only partly like DFT's, so the sum on its levels is rougher than usual. G₀W₀'s first level is over 10% from ωB97M-V's vertical ionisation energy, so the rates, which depend strongly on the threshold, are rougher than usual. Its own record has more doubts.", "BEB on Hartree–Fock's levels": 17.8, "BEB on G₀W₀'s levels": 23.8}, {"member": "Ru(CO)(PMe3)", "note": "The triplet of Ru(CO)(PMe3) lies too close to its singlet to be sure of its spin.", "BEB on Hartree–Fock's levels": 22.6, "BEB on G₀W₀'s levels": 26.5}, {"member": "Ru(CO)2(PMe3)", "BEB on Hartree–Fock's levels": 23.8, "BEB on G₀W₀'s levels": 27.8}, {"member": "Ru(CO)3(PMe3)", "BEB on Hartree–Fock's levels": 25.0, "BEB on G₀W₀'s levels": 29.5}, {"member": "Ru(CO)4(PMe3)", "BEB on Hartree–Fock's levels": 26.8, "BEB on G₀W₀'s levels": 31.4}], "agreement": {"BEB on G₀W₀'s levels against BEB on Hartree–Fock's levels": {"on_each_member's_sign": {"agree": 5, "disagree": 0}, "on_each_pair's_order": {"agree": 10, "disagree": 0}, "mean_difference": 4.6, "mean_absolute_difference_as_percent_of_the_mean_size": 19.8, "mean_absolute_difference_in_changes_between_members_as_percent_of_their_mean_size": 23.5}}}, {"quantity": "the mean static electronic polarisability, in Å³", "methods_and_checks": ["ωB97M-V without its VV10 term, in PySCF, with all electrons in x2c-TZVPPall and diffuse functions. The polarisability is the electronic part alone, from the dipole in small static fields. The check that follows covers only the members that are marked as within it. On 16 measured polarisabilities (of hydrides, halides, three metallocenes and OsO4), ωB97M-V is off by a mean of 0.31 Å³ (3.6%), which passes the limit of 6% that was set beforehand, as do its trends."], "members": [{"member": "Ru(PMe3)", "note": "In the reference determinant of B2GP-PLYP-D3(BJ), Ru(PMe3) is a mixture of spins (⟨S²⟩ is 2.30, against 2.00 for a pure triplet), which makes B2GP-PLYP-D3(BJ) less sure.", "ωB97M-V": 19.3}, {"member": "Ru(CO)(PMe3)", "note": "The triplet of Ru(CO)(PMe3) lies too close to its singlet to be sure of its spin.", "ωB97M-V": 19.3}, {"member": "Ru(CO)2(PMe3)", "ωB97M-V": 21.1}, {"member": "Ru(CO)3(PMe3)", "ωB97M-V": 22.5}, {"member": "Ru(CO)4(PMe3)", "ωB97M-V": 23.7}]}]}